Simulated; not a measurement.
{"formula": "Nb2Ni3S8", "space_group": "Pbam", "property": "band gap", "method": {"name": "HSE06, without phonons or spin–orbit coupling, but for the values that name the coupling", "program": "dft", "known_error": "In our tests on eight compounds of Cr, Fe, Co or Ni without moments, HSE06's gap was always wider than the measured one, by 0.5 to 2.3 eV, about as much as it lay above plain r²SCAN's."}, "notes": ["Coordinates of k are in the reciprocal axes of the conventional cell."], "values": {"band_gap_eV": 0.84, "gap_type": "indirect", "valence_top_at": "zone-boundary point k = (0.5, 0, 0)", "conduction_bottom_at": "zone-boundary point k = (0, 0, 0.5)", "least_direct_gap_eV": 1.05, "least_direct_gap_at": "Γ", "band_gap_with_spin_orbit_eV": 0.83}, "structure": {"cell": {"a": 10.369, "b": 14.232, "c": 3.332}, "sites": [["Ni", "2a", 0, 0, 0], ["Ni", "4g", 0.1482, 0.267, 0], ["Nb", "4h", 0.1878, 0.8742, 0.5], ["S", "4g", 0.0138, 0.8451, 0], ["S", "4g", 0.2119, 0.0004, 0], ["S", "4h", 0.0791, 0.3594, 0.5], ["S", "4h", 0.2326, 0.7079, 0.5]], "relaxed_in": "r²SCAN", "starting_structure": "a calculated one from the Open Quantum Materials Database"}, "ground_state": {"method": "r²SCAN", "program": "dft", "energy_above_hull_meV_per_atom": 0, "band_gap_eV": 0.49, "magnetic_order": "none"}, "notes_on_the_results": {"notes": ["The gap with spin–orbit coupling is HSE06's, less the 0.01 eV that the coupling takes from the gap in r²SCAN on this structure."]}, "run_times": {"this_property": ["HSE06 single point with band energies (26 atoms, 32 k-points, bands at 7 k-points): 64 s on 32 vCPUs (AMD EPYC).", "HSE06 single point (26 atoms, 32 k-points): 2.6 min on 32 vCPUs (AMD EPYC).", "r²SCAN+SOC single point with band energies (26 atoms, 32 k-points, with a search for the band edges over many further k-points): 35 s on 16 vCPUs (AMD EPYC).", "Together these used 2.1 vCPU-hours.", "Of these, the runs added for a study of the band edges with spin–orbit coupling (methods run: r²SCAN+SOC) used 9.3 vCPU-minutes.", "A calculation may also rest on runs that weren't added for it."]}}